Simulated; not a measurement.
{"formula": "WSe2", "space_group": "R3m", "property": "orbital make-up of the electronic states", "method": {"name": "r²SCAN+rVV10, with Löwdin's projections of the states", "program": "our DFT code", "known_error": "In our tests on 61 crystals, our DFT code and VASP agreed within 0.05 eV on a centre and 1 point on a share nine times in ten, but another choice of orbitals often changes a share by 10 to 60% of itself, and typically moves a centre by 0.1 eV, or by 0.3 for an early metal's d and 0.7 for a metal's p."}, "notes": ["Our DFT code projects the states on free atoms' orbitals, made orthogonal by Löwdin's method, and our own script averages over energy, so counts and shares are approximate.", "A shell's centre is the mean energy of the middle 80% of its filled states, over all its element's atoms, and its marks are the means around their 10% and 90% points. Its count includes its share of the bonds, so a formally empty shell has one too.", "Energies are from the valence-band top, and states are counted down to −17 eV. A shell may have gaps between its marks, so its centre is a mean and needn't be a level. Weight in a distant band can pull a mark far out, and the centre too.", "The shares of the highest filled and the lowest empty state are means over any states that are degenerate with them. Those within 0.3 eV can differ, since a flatter band nearby can outweigh that state.", "The rest of the states lies in shells that aren't named, such as most elements' outer s, or in no orbital, as between the atoms. Most metals' empty p shells aren't projected on, so their neighbours' counts and shares take in part of that weight.", "These states are calculated without spin–orbit coupling, which would split Se 4p and W 5d.", "The remaining notes are on the crystal's structure and ground state.", "The gap in r²SCAN+rVV10 is typically 20 to 30% too narrow, by our tests.", "With spin–orbit coupling a gap in r²SCAN+rVV10 is usually too narrow, so it needn't be nearer the real one than the gap without."], "structure": {"cell": {"a": 3.302, "c": 19.741}, "sites": [["W", "3a", 0, 0, 0], ["Se", "3a", 0, 0, 0.2491], ["Se", "3a", 0, 0, 0.4177]], "relaxed_in": "r²SCAN+rVV10", "starting_structure": "a calculated one from the Alexandria database"}, "values": {"filled_shells": {"W 5d": {"electrons_per_atom": 5.0, "centre_eV": -3.23, "lower_mark_eV": null, "upper_mark_eV": -0.9}, "Se 4p": {"electrons_per_atom": 4.2, "centre_eV": -3.79, "lower_mark_eV": -6.2, "upper_mark_eV": -1.6}}, "shares_within_0.3_eV_of_the_valence_band_top_percent": {"W 5d": 65, "Se 4p": 28, "the rest": 7}, "shares_within_0.3_eV_of_the_conduction_band_bottom_percent": {"W 5d": 61, "Se 4p": 30, "the rest": 8}, "shares_of_the_highest_filled_state_percent": {"W 5d": 66, "Se 4p": 26, "the rest": 8}, "shares_of_the_lowest_empty_state_percent": {"W 5d": 57, "Se 4p": 36, "the rest": 8}}, "ground_state": {"method": "r²SCAN+rVV10", "program": "our DFT code", "energy_above_hull_meV_per_atom": 0, "magnetic_order": "none"}, "notes_on_the_results": {"notes": ["Part of W 5d lies far down, among the s bands, which pull its lower mark down to −8.2 eV, so that isn't given as a value."]}, "run_times": {"this_property": ["Our DFT code, r²SCAN+rVV10 single point with density of states (3 atoms, 9×9×9 k-mesh, 20×20×20 k-mesh for the density of states): 13 s on 16 vCPUs (AMD EPYC)."]}}